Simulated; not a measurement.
{"series": "Layers of PhEt* (PhEt is ethylbenzene, C8H10), on the faces of conductors", "what_changes": "the face", "about": "These values are gathered from the members' own records, and the series may have further members that aren't given here. A pair of members is compared in the methods that have both. The methods disagree on it if two put it in opposite orders, each by more than any stated margin, and it's otherwise too close to tell if one is within that margin. Signs are counted likewise. A percentage is null where the mean size is within the margin. Agreement between methods doesn't show that they're right.", "quantities": [{"quantity": "the rise in the mean energy of a copy from a lone one to 1.5 a nm², with the layer's energy taken as linear between the calculated counts, in eV", "methods_and_checks": ["Plane-wave PAW DFT. rev-vdW-DF2 made the structures and vibrations, from starts that learned potentials proposed, and r²SCAN+rVV10, optB88-vdW and RPBE are single points on those structures. optB88-vdW is close kin to rev-vdW-DF2, so their agreement shows little. RPBE has no dispersion, so it binds large fragments too weakly, to the slab and to each other. A star marks what is adsorbed. Energies are electronic, with no zero-point energy unless they say so. PET-MAD ran with D3 dispersion. Each layer is the lowest that was found with every copy whole and touching the slab, and with no atom of the slab over about 1.8 Å from its site. It has to repeat with the cell, so an order that doesn't fit is missed. Copies may not come within bonding distance, of about 1.25 single bonds, except by metal, Si or B atoms, or as bare P. Nothing here tests a layer against breaking up, or against a compound of the film. Against the 7 densest layers seen in vacuum on Ru and Rh, the mean absolute error was 0.10 of a layer (17% of the mean size) in rev-vdW-DF2, 0.14 (23%) in r²SCAN+rVV10, 0.10 (17%) in optB88-vdW and 0.08 (14%) in RPBE. Ours end where one more molecule binds by under 30 kT, partly at assumed temperatures, and Cl's and Br's were 56% and 31% too dense in rev-vdW-DF2, though slow sticking may limit the measured ones. Against 2 measured falls of binding with coverage on Ru, the mean absolute error was 0.18 eV (41% of the mean size) in rev-vdW-DF2, 0.15 (34%) in r²SCAN+rVV10, 0.18 (40%) in optB88-vdW and 0.07 (16%) in RPBE. So rev-vdW-DF2 met our pass mark (20% in the layers, and 0.2 eV and 50% in the falls). No measured case was of a large ligand, or on Mo or a compound."], "members": [{"member": "Mo(110)", "rev-vdW-DF2": 0.08, "r²SCAN+rVV10": 0.09, "optB88-vdW": 0.06, "RPBE": 0.14}, {"member": "Mo(111)", "note": "Its own record lists doubts.", "rev-vdW-DF2": -0.08, "r²SCAN+rVV10": -0.07, "optB88-vdW": -0.11, "RPBE": -0.11}, {"member": "Mo(321)", "rev-vdW-DF2": 0.01, "r²SCAN+rVV10": 0.0, "optB88-vdW": 0.0, "RPBE": 0.12}, {"member": "Ru(0001)", "rev-vdW-DF2": 0.2, "r²SCAN+rVV10": 0.22, "optB88-vdW": 0.18, "RPBE": 0.27}, {"member": "Ru(10-11)", "rev-vdW-DF2": 0.16, "r²SCAN+rVV10": 0.2, "optB88-vdW": 0.1, "RPBE": 0.18}, {"member": "Ru(10-15)", "rev-vdW-DF2": 0.21, "r²SCAN+rVV10": 0.2, "optB88-vdW": 0.15, "RPBE": 0.37}], "agreement": {"margin": 0.03, "all methods but RPBE": {"on_each_member's_sign": {"agree": 5, "disagree": 0, "too_close_to_tell": 1}, "on_each_pair's_order": {"agree": 12, "disagree": 0, "too_close_to_tell": 3}}, "all methods": {"on_each_member's_sign": {"agree": 5, "disagree": 0, "too_close_to_tell": 1}, "on_each_pair's_order": {"agree": 11, "disagree": 0, "too_close_to_tell": 4}}, "r²SCAN+rVV10 against rev-vdW-DF2": {"on_each_member's_sign": {"agree": 5, "disagree": 0, "too_close_to_tell": 1}, "on_each_pair's_order": {"agree": 12, "disagree": 0, "too_close_to_tell": 3}, "mean_difference": 0.01, "mean_absolute_difference_as_percent_of_the_mean_size": 13.5, "mean_absolute_difference_in_changes_between_members_as_percent_of_their_mean_size": 16.2}, "optB88-vdW against rev-vdW-DF2": {"on_each_member's_sign": {"agree": 5, "disagree": 0, "too_close_to_tell": 1}, "on_each_pair's_order": {"agree": 14, "disagree": 0, "too_close_to_tell": 1}, "mean_difference": -0.0333, "mean_absolute_difference_as_percent_of_the_mean_size": 27.0, "mean_absolute_difference_in_changes_between_members_as_percent_of_their_mean_size": 18.1}, "RPBE against rev-vdW-DF2": {"on_each_member's_sign": {"agree": 5, "disagree": 0, "too_close_to_tell": 1}, "on_each_pair's_order": {"agree": 13, "disagree": 0, "too_close_to_tell": 2}, "mean_difference": 0.065, "mean_absolute_difference_as_percent_of_the_mean_size": 60.8, "mean_absolute_difference_in_changes_between_members_as_percent_of_their_mean_size": 58.6}}}]}